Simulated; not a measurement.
{"series": "the step H in the N vacancy → the vacancy + H on a nearby anion, in a cell of charge +2, at the N vacancy of Al₀.₂₅Ga₀.₇₅N in a stack of Al₀.₂₅Ga₀.₇₅N on GaN(0001), by its depth at interface 1, the Ga face, (0001), of GaN under Al₀.₂₅Ga₀.₇₅N", "what_changes": "its depth, and with it the local bonds and strain, which differ from site to site", "about": "These values are gathered from the members' own records, and the series may have further members that aren't given here. A pair of members is compared in the methods that have both. The methods disagree on it if two put it in opposite orders, each by more than any stated margin, and it's otherwise too close to tell if one is within that margin. Signs are counted likewise. A percentage is null where the mean size is within the margin. Agreement between methods doesn't show that they're right.", "quantities": [{"quantity": "the barrier from the start, in eV", "methods_and_checks": ["Plane-wave PAW DFT, with waves that fade out about a cutoff of 510 eV and end at 561, the one k-point (¼, ¼, ¼) and 0.01 eV of Gaussian smearing. A learned potential proposed each route, and r²SCAN and HSE06 each relaxed its ends and its elastic band, unless a member's note says otherwise. The other hybrids are single points on HSE06's path, and the other functionals on r²SCAN's. Each member has its own lowest route, so the partner atoms can differ, as well as what the series changes. A route has a start and an end. Each is this route's own local minimum, with the reactants or the products side by side, and their lowest form can lie well under it. Against 10 measured activation energies of H₂'s reaction with dangling bonds and of the H's loss, with zero-point terms, HSE06 was 0.35 eV off on average (16% of their size). That missed our marks, but beat predicting no change between like cases. The others' mean misses were: HISS 0.36 eV (17%), r²SCAN 0.39 eV (18%). At the Si and Ge of a channel, its barriers counted from H₂ in the gas were on average 0.33 eV too low (21%), and its energies to free an H atom 0.48 eV too high (18%). Some of the measured barriers count from H₂ dissolved in the oxide, which could move that first error by 0.1 eV (6%) either way. Those are all in Si, SiGe, SiC or SiO₂, and no other material's, passivant's or step's energy was checked."], "members": [{"member": "at a depth of 1.0 Å (N161, which was bonded to four Ga)", "note": "In r²SCAN another route's end, with the products placed otherwise, lies 0.55 eV under this one's, so the barrier from there is that much higher.", "HSE06": 2.38, "HISS": 2.64, "r²SCAN": 2.29}, {"member": "at a depth of 3.5 Å (N193, which was bonded to three Ga and one Al)", "HSE06": 2.25, "HISS": 2.53, "r²SCAN": 2.17}, {"member": "at a depth of 6.0 Å (N225, which was bonded to three Ga and one Al)", "HSE06": 2.24, "HISS": 2.52, "r²SCAN": 2.16}], "agreement": {"margin": 0.05, "all methods": {"on_each_member's_sign": {"agree": 3, "disagree": 0}, "on_each_pair's_order": {"agree": 2, "disagree": 0, "too_close_to_tell": 1}}, "HISS against HSE06": {"on_each_member's_sign": {"agree": 3, "disagree": 0}, "on_each_pair's_order": {"agree": 2, "disagree": 0, "too_close_to_tell": 1}, "mean_difference": 0.273, "mean_absolute_difference_as_percent_of_the_mean_size": 11.9, "mean_absolute_difference_in_changes_between_members_as_percent_of_their_mean_size": 14.3}, "r²SCAN against HSE06": {"on_each_member's_sign": {"agree": 3, "disagree": 0}, "on_each_pair's_order": {"agree": 2, "disagree": 0, "too_close_to_tell": 1}, "mean_difference": -0.0833, "mean_absolute_difference_as_percent_of_the_mean_size": 3.6, "mean_absolute_difference_in_changes_between_members_as_percent_of_their_mean_size": 7.1}}}, {"quantity": "the reverse barrier, in eV", "methods_and_checks": ["Plane-wave PAW DFT, with waves that fade out about a cutoff of 510 eV and end at 561, the one k-point (¼, ¼, ¼) and 0.01 eV of Gaussian smearing. A learned potential proposed each route, and r²SCAN and HSE06 each relaxed its ends and its elastic band, unless a member's note says otherwise. The other hybrids are single points on HSE06's path, and the other functionals on r²SCAN's. Each member has its own lowest route, so the partner atoms can differ, as well as what the series changes. A route has a start and an end. Each is this route's own local minimum, with the reactants or the products side by side, and their lowest form can lie well under it. Against 10 measured activation energies of H₂'s reaction with dangling bonds and of the H's loss, with zero-point terms, HSE06 was 0.35 eV off on average (16% of their size). That missed our marks, but beat predicting no change between like cases. The others' mean misses were: HISS 0.36 eV (17%), r²SCAN 0.39 eV (18%). At the Si and Ge of a channel, its barriers counted from H₂ in the gas were on average 0.33 eV too low (21%), and its energies to free an H atom 0.48 eV too high (18%). Some of the measured barriers count from H₂ dissolved in the oxide, which could move that first error by 0.1 eV (6%) either way. Those are all in Si, SiGe, SiC or SiO₂, and no other material's, passivant's or step's energy was checked."], "members": [{"member": "at a depth of 1.0 Å (N161, which was bonded to four Ga)", "note": "In r²SCAN another route's end, with the products placed otherwise, lies 0.55 eV under this one's, so the barrier from there is that much higher.", "HSE06": 0.89, "HISS": 0.96, "r²SCAN": 0.75}, {"member": "at a depth of 3.5 Å (N193, which was bonded to three Ga and one Al)", "HSE06": 0.87, "HISS": 1.0, "r²SCAN": 0.73}, {"member": "at a depth of 6.0 Å (N225, which was bonded to three Ga and one Al)", "HSE06": 0.85, "HISS": 0.98, "r²SCAN": 0.72}], "agreement": {"margin": 0.05, "all methods": {"on_each_member's_sign": {"agree": 3, "disagree": 0}, "on_each_pair's_order": {"agree": 0, "disagree": 0, "too_close_to_tell": 3}}, "HISS against HSE06": {"on_each_member's_sign": {"agree": 3, "disagree": 0}, "on_each_pair's_order": {"agree": 0, "disagree": 0, "too_close_to_tell": 3}, "mean_difference": 0.11, "mean_absolute_difference_as_percent_of_the_mean_size": 12.6, "mean_absolute_difference_in_changes_between_members_as_percent_of_their_mean_size": null}, "r²SCAN against HSE06": {"on_each_member's_sign": {"agree": 3, "disagree": 0}, "on_each_pair's_order": {"agree": 0, "disagree": 0, "too_close_to_tell": 3}, "mean_difference": -0.137, "mean_absolute_difference_as_percent_of_the_mean_size": 15.7, "mean_absolute_difference_in_changes_between_members_as_percent_of_their_mean_size": null}}}, {"quantity": "the reaction energy, in eV", "methods_and_checks": ["Plane-wave PAW DFT, with waves that fade out about a cutoff of 510 eV and end at 561, the one k-point (¼, ¼, ¼) and 0.01 eV of Gaussian smearing. A learned potential proposed each route, and r²SCAN and HSE06 each relaxed its ends and its elastic band, unless a member's note says otherwise. The other hybrids are single points on HSE06's path, and the other functionals on r²SCAN's. Each member has its own lowest route, so the partner atoms can differ, as well as what the series changes. A route has a start and an end. Each is this route's own local minimum, with the reactants or the products side by side, and their lowest form can lie well under it. Against 10 measured activation energies of H₂'s reaction with dangling bonds and of the H's loss, with zero-point terms, HSE06 was 0.35 eV off on average (16% of their size). That missed our marks, but beat predicting no change between like cases. The others' mean misses were: HISS 0.36 eV (17%), r²SCAN 0.39 eV (18%). At the Si and Ge of a channel, its barriers counted from H₂ in the gas were on average 0.33 eV too low (21%), and its energies to free an H atom 0.48 eV too high (18%). Some of the measured barriers count from H₂ dissolved in the oxide, which could move that first error by 0.1 eV (6%) either way. Those are all in Si, SiGe, SiC or SiO₂, and no other material's, passivant's or step's energy was checked."], "members": [{"member": "at a depth of 1.0 Å (N161, which was bonded to four Ga)", "note": "In r²SCAN another route's end, with the products placed otherwise, lies 0.55 eV under this one's, so the barrier from there is that much higher.", "HSE06": 1.49, "HISS": 1.68, "r²SCAN": 1.54}, {"member": "at a depth of 3.5 Å (N193, which was bonded to three Ga and one Al)", "HSE06": 1.38, "HISS": 1.53, "r²SCAN": 1.44}, {"member": "at a depth of 6.0 Å (N225, which was bonded to three Ga and one Al)", "HSE06": 1.39, "HISS": 1.54, "r²SCAN": 1.44}], "agreement": {"margin": 0.05, "all methods": {"on_each_member's_sign": {"agree": 3, "disagree": 0}, "on_each_pair's_order": {"agree": 2, "disagree": 0, "too_close_to_tell": 1}}, "HISS against HSE06": {"on_each_member's_sign": {"agree": 3, "disagree": 0}, "on_each_pair's_order": {"agree": 2, "disagree": 0, "too_close_to_tell": 1}, "mean_difference": 0.163, "mean_absolute_difference_as_percent_of_the_mean_size": 11.5, "mean_absolute_difference_in_changes_between_members_as_percent_of_their_mean_size": 36.4}, "r²SCAN against HSE06": {"on_each_member's_sign": {"agree": 3, "disagree": 0}, "on_each_pair's_order": {"agree": 2, "disagree": 0, "too_close_to_tell": 1}, "mean_difference": 0.0533, "mean_absolute_difference_as_percent_of_the_mean_size": 3.8, "mean_absolute_difference_in_changes_between_members_as_percent_of_their_mean_size": 9.1}}}]}